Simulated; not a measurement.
{"formula": "Ag3CrF7", "space_group": "Cm", "property": "surface energy and work function", "of": {"face": "(0 0 1)", "terminations": ["half a plane of Ag, with 2 F at 1.32 Å beneath it as cut", "half a plane of Ag, with F at 1.00 Å beneath it as cut"]}, "method": {"name": "r²SCAN on a slab", "program": "dft"}, "notes": ["The cut leaves half of one plane on each side, and a face that ends in a whole plane can have very different values.", "The cut breaks 23.7 Ag–F (2.14 to 2.59 Å) bonds per nm², for the two new faces together.", "The slab's two sides differ, so its energy and stress are their means, and any pair of numbers is in the order of the terminations.", "The slab is bare and stoichiometric. A learned potential (PET-OMat) chose its cut and starting positions, from which r²SCAN relaxed it, with its middle held.", "The remaining notes are on the crystal's structure and ground state.", "Without a U, r²SCAN can turn an insulating oxide or halide with moments into a metal.", "r²SCAN can give a metal moments that are too large, or that the real one lacks, and can choose the wrong order."], "caution": "Some of these results are doubtful; see the notes after them.", "values": {"mean_surface_energy_J_per_m2": null, "work_function_eV": null}, "structure": {"cell": {"a": 8.043, "b": 7.359, "c": 5.89, "beta": 121.73}, "sites": [["Ag", "2a", 0, 0, 0], ["Ag", "4b", -0.0002, 0.245, 0.5836], ["Cr", "2a", 0.4995, 0, 0.0771], ["F", "2a", 0.3556, 0, 0.2458], ["F", "2a", 0.6184, 0, 0.8703], ["F", "2a", 0.9945, 0, 0.3836], ["F", "4b", 0.1574, 0.317, 0.3076], ["F", "4b", 0.3405, 0.1897, 0.8473]], "relaxed_in": "r²SCAN", "starting_structure": "a calculated one from the Alexandria database", "slab": {"atoms": 66, "thickness_A": 15.0, "surface_cell": {"a": 7.36, "b": 8.04, "gamma": 90.0}}}, "ground_state": {"method": "r²SCAN", "program": "dft", "energy_above_hull_meV_per_atom": 25, "magnetic_order": "ferromagnetic"}, "notes_on_the_results": {"notes": ["More than 3.5 Å below the face, neighbouring atoms move 0.5 Å against each other as the slab relaxes, so it may no longer be a piece of this crystal. So its figures are unreliable, and none is given as a value.", "In r²SCAN+U (U = 1 eV on Cr) the crystal is a metal. Here it's relaxed and cut without the U, which our slabs keep only for closed shells, or for magnets with a clear gap. The slab's d or f electrons may still have settled in other orbitals than the crystal's, which isn't checked directly.", "The remaining notes are on the crystal's structure and ground state.", "The crystal lies 25 meV per atom above another structure of this formula, one built by analogy with a form of Ag₂NiCrF₇, in space group Cmmm.", "The ground state's Fermi level lies about 0.2 eV below a gap of about 1.7 eV, with 1 hole between them for every 11 atoms."], "on_the_method": {"known_error": "None applies, since it gives no value."}}, "run_times": {"this_property": ["The learned potential PET-OMat, first guess at the structure, which DFT may not use (11 atoms): 11 s on 4 vCPUs (AMD EPYC).", "The learned potential PET-OMat, screening and relaxations of candidate slabs, 3 runs (at most 96 atoms): from 2.0 min (1 face) to 5.1 min (13 faces) on 16 vCPUs, summing to 9.7 min.", "r²SCAN relaxation in a fixed cell, 6 runs (spin-polarised, cell with vacuum): from 3.5 min (33 atoms, 42 k-points, 9 steps) to 11 min (88 atoms, 20 k-points, 7 steps) on 16 vCPUs, summing to 39 min.", "r²SCAN single point, 11 runs (spin-polarised): from 69 s (11 atoms, 1,300 k-points) to 9.6 min (22 atoms, 728 k-points) on 16 vCPUs, summing to 46 min.", "Together these used 25 vCPU-hours.", "These runs were for 6 cuts of its faces together."]}}